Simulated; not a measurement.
{"formula": "Ba2WO3F4", "space_group": "Cc", "property": "point defect", "of": {"defect": "Cl on O's site", "site": ["O", "4a", 0.0583, 0.4077, 0.1783]}, "method": {"name": "r²SCAN supercell at one k-point, searched from several starting structures in PBEsol, relaxed in VASP, given its energies by single points in our DFT code, corrected for its size, and set against HSE06's band edges", "program": "VASP 6.6.1 for the supercells' structures, with our DFT code for their energies, our DFT code for the band edges and the permittivity, our DFT code for the search for higher spins, and pydefect 0.10.1 for the correction", "known_error": "Twenty donors' levels were 0.15 eV from measured ones on average, but the seven deeper than 0.1 eV were 0.4 off and the worst 1.4; formation energies were 0.5 eV off for Schottky and Frenkel pairs, nearly all in halides, and a like calculation of neutral oxygen vacancies was 0.8 eV off. All those tests but the oxygen vacancies' had VASP's energies for the supercells, and not our DFT code's. For those energies the cells weren't relaxed again in our DFT code, which would usually change the energies only slightly. A capture's relaxation and emission peak are more sensitive to that."}, "notes": ["The remaining notes are on the crystal's structure and ground state.", "In a wide-gap oxide of Ti, V, Nb, Ta, Mo or W, the gap in r²SCAN is typically 0 to 15% below the measured edge of absorption, by our tests.", "With spin–orbit coupling a gap in r²SCAN is usually too narrow, so it needn't be nearer the real one than the gap without."], "caution": "Some of these results are doubtful; see the notes after them.", "structure": {"cell": {"a": 11.481, "b": 9.438, "c": 7.186, "beta": 126.06}, "sites": [["Ba", "4a", 0, 0.1181, 0], ["Ba", "4a", 0.2076, 0.3246, 0.6716], ["W", "4a", 0.3827, 0.031, 0.5483], ["O", "4a", 0.0583, 0.4077, 0.1783], ["O", "4a", 0.2833, 0.1835, 0.3929], ["O", "4a", 0.3674, 0.0607, 0.7919], ["F", "4a", 0.0022, 0.1507, 0.3785], ["F", "4a", 0.1886, 0.0834, 0.893], ["F", "4a", 0.32, 0.4628, 0.0567], ["F", "4a", 0.4619, 0.1664, 0.1905]], "relaxed_in": "r²SCAN", "starting_structure": "a calculated one from the Materials Project"}, "values": {"host_band_gap_eV": 5.29, "stable_charges": [1, 0, -1], "transition_levels": [{"charges": "+1/0", "above_valence_band_eV": 3.85, "below_conduction_band_eV": 1.44}, {"charges": "0/-1", "above_valence_band_eV": 5.03, "below_conduction_band_eV": 0.27}], "formation_energy_with_fermi_level_at_valence_band_top_eV": {"+1": -2.55, "0": 1.3, "-1": 6.33}, "formation_energy_with_fermi_level_in_mid_gap_eV": 0.09, "growth_for_these_energies": {"favours_the_defect": "most", "chemical_potentials_from_elements_at_0_K_eV": {"Cl": -1.96, "O": -3.15}, "in_equilibrium_with": ["elemental W", "solid WO₂ from the Materials Project", "solid BaClF from the Materials Project", "solid BaWO₂F₄ from OQMD"]}, "unpaired_electrons": {"+1": 0, "0": 1, "-1": null}, "capture_of_a_carrier": {"charge_before": 0, "captures": "hole", "zero_phonon_line_eV": 3.85, "relaxation_energy_eV": 1.09, "mean_phonon_energy_meV": 83, "huang_rhys_factor": 13.2, "classical_barrier_to_nonradiative_capture_eV": 1.74, "emission_peak_if_radiative_eV": 2.76, "emission_width_at_300_K_eV": 0.74}}, "ground_state": {"method": "r²SCAN", "program": "our DFT code", "energy_above_hull_meV_per_atom": 0, "magnetic_order": "none"}, "notes_on_the_results": {"notes": ["Charges from +1 to −1 were calculated, in a supercell of 80 atoms whose images lie 11.5 Å apart. There, at one mean-value k-point, away from Γ, VASP relaxed eleven defect structures with PBEsol, and then, with r²SCAN, the best at each charge that the defect held. A relaxation stops, often at its first step in the second functional, once it is predicted to gain under 4 meV more in the first or 8 meV in the second, and that gain is counted. One that runs out of steps may have up to 50 meV left. The size correction (after Kumagai and Oba) uses a static permittivity of 10.4 to 19.5 by axis. Of three sites it is on the one that is lowest at a charge of +1, by 0.15 and 1.11 eV in PBEsol. Its other charges were started only there, and on another site its levels may differ.", "Aligned by the mean electrostatic potential, HSE06's valence-band top lies 0.73 eV below r²SCAN's, and its conduction-band bottom 0.43 eV above r²SCAN's, whose gap is 4.13 eV with the supercell's settings. These values leave out spin–orbit coupling, which narrows the ground state's gap by 0.11 eV. Unless it is said below, a deep level stays put while those edges move, so its depth changes by that edge's shift.", "The formation energies and levels are from single points in our DFT code with r²SCAN, at the same k-point, on the structures that VASP relaxed: the perfect cell's and the defect's at charges of +1, 0 and −1. The elements' energies are our DFT code's too, as the chemical potentials are. The structures, the spins, the orbitals that decide which states count and the relaxation that follows a capture are VASP's. So are r²SCAN's own gap and band edges above, and the energy by which the perfect crystal traps a carrier, which therefore compares only roughly with the energies here.", "At a charge of +1, it has 1 W at 2.31 Å, 1 O at 2.79 Å, 1 F at 2.81 Å and 3 Ba at 3.07 to 3.19 Å, where O had 1 W at 1.75 Å, 1 F at 2.88 Å, 3 Ba at 2.92 to 3.07 Å and 1 O at 2.97 Å, and lies 0.4 Å off the site. At a charge of 0, with one unpaired electron and 74% of the atoms' spin on one W, it has 1 W at 2.34 Å, 1 O at 2.78 Å, 1 F at 2.82 Å and 3 Ba at 3.05 to 3.15 Å, where O had 1 W at 1.75 Å, 1 F at 2.88 Å, 3 Ba at 2.92 to 3.07 Å and 1 O at 2.97 Å, and lies 0.4 Å off the site. At a charge of −1, it has 1 W at 2.36 Å, 1 O at 2.77 Å, 1 F at 2.82 Å and 3 Ba at 3.03 to 3.10 Å, where O had 1 W at 1.75 Å, 1 F at 2.88 Å and 3 Ba at 2.92 to 3.07 Å, and lies 0.4 Å off the site.", "Where a closed shell's last filled and first empty orbitals lay close in energy and were at least partly localised, our DFT code relaxed it in r²SCAN both without spin and as a triplet. For the charge of −1, where they lay 0.12 eV apart, the triplet puts an electron into the conduction band, and so isn't counted as a state of the defect; its total energy is 0.05 eV lower than the closed shell's. With the true, wider gap the defect might hold such a triplet, so the spin at −1 is unsure in r²SCAN. No state with opposed spins and no net moment was sought.", "At a charge of 0 the defect can capture a hole from the valence-band top, which frees 3.85 eV. The atoms then move, by 2.2 amu^½ Å in mass-weighted distance, and give 1.09 eV to phonons, so the emission peaks at 2.76 eV. Of that relaxation, 0.47 eV is the correction for the cell's size, mostly for the ions' polarisation beyond it. The motion and its forces are only those within the cell. By the forces that set off that motion, the phonons' mean energy is 83 meV, and so the Huang–Rhys factor is 13. That makes the band 0.71 eV wide at half its height in the cold, and 0.74 eV at 300 K. The two states' parabolas cross 1.7 eV up, which is the classical barrier to capture without light. Any error in HSE06's gap passes into these energies. Stiff modes rule the phonons' mean energy, so the Huang–Rhys factor is a lower bound. The hole is taken from its band's edge, though by this method it first traps itself in this crystal, by 1.47 eV, which would lower the zero-phonon line by as much. In our tests in GaN, this method's emission peaks were 0.15 to 0.9 eV too low.", "Cl₂, F₂ and O₂ are taken as no richer than at 1000 K and 1 bar, and all else is at 0 K. With the Fermi level less than 2.55 eV above the valence-band top its energy is below zero, so it would form until it had pushed the Fermi level back. The supercell's shape and volume were held, and the strain around this Cl reaches its images, so the formation energies may be too high or too low.", "The level (0/−1) lies inside r²SCAN's own conduction band, and would leave the gap if it moved with that edge to HSE06's. By this method, the last electron at a charge of −1 is bound hardly more deeply, if at all, than one that traps itself in the perfect crystal, which gains 0.74 eV with its self-interaction avoided. So it may belong or pass to the host, and that charge may not be stable. Only the nearest neighbours are listed, so longer bonds may be left out. In such a compound of W, HSE06's gap may be too wide as well as too narrow, and the levels' depths err with it. The edges' error also passes into the formation energies of charged states, and of those with a shallow or localised carrier."]}, "run_times": {"this_property": ["Our DFT code, r²SCAN single point (20 atoms, 32 k-points): 19 s on 4 vCPUs (Intel Xeon).", "Our DFT code, HSE06 single point with band energies (20 atoms, 18 k-points, bands at 2 k-points): 53 s on 16 vCPUs (AMD EPYC).", "Our DFT code, r²SCAN single point with band energies (20 atoms, 60 k-points, bands at 4 k-points): 28 s on 4 vCPUs (Intel Xeon).", "Our DFT code, r²SCAN DFPT Γ-point phonons, permittivity and Born charges with their ground state (20 atoms, 32 k-points, further k-points of its own for the field's response): 57 s on 16 vCPUs (AMD EPYC).", "pydefect, finite-size charge corrections, 14 runs: 1 to 3 s each on 4 vCPUs, summing to 21 s.", "Our DFT code, r²SCAN relaxation of a supercell's atoms, to compare its spins, 2 runs (80 atoms, 1 k-point): 4.1 min (3 steps) and 21 min (spin-polarised, 6 steps) on 4 vCPUs (Intel Xeon).", "Our DFT code, r²SCAN single point, 4 runs (80 atoms, 1 k-point): from 39 s (charged cell) to 70 s (spin-polarised) on 4 vCPUs (Intel Xeon), summing to 3.5 min.", "Its runs, timed or not, include those on the perfect crystal, and any on an element, but not those behind its hull of competing phases."]}}